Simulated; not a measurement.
{"formula": "ZrW6Mo", "space_group": "P4/mmm", "property": "orbital make-up of the electronic states", "method": {"name": "r²SCAN, with Löwdin's projections of the states", "program": "our DFT code", "known_error": "In our tests on 61 crystals, our DFT code and VASP agreed within 0.05 eV on a centre and 1 point on a share nine times in ten, but another choice of orbitals often changes a share by 10 to 60% of itself, and typically moves a centre by 0.1 eV, or by 0.3 for an early metal's d and 0.7 for a metal's p."}, "notes": ["Our DFT code projects the states on free atoms' orbitals, made orthogonal by Löwdin's method, and our own script averages over energy, so counts and shares are approximate.", "A shell's centre is the mean energy of the middle 80% of its filled states, over all its element's atoms, and its marks are the means around their 10% and 90% points. Its count includes its share of the bonds, so a formally empty shell has one too.", "Energies are from the Fermi level, and states are counted down to −17 eV. A shell may have gaps between its marks, so its centre is a mean and needn't be a level. Weight in a distant band can pull a mark far out, and the centre too.", "Densities of states are of both spins, and are converged to about 5%, except beside narrow peaks and in dips. Those at the Fermi level are averaged over about 0.1 eV, so beside a steep edge they take in its tail.", "The rest of the states lies in shells that aren't named, such as most elements' outer s, or in no orbital, as between the atoms. Most metals' empty p shells aren't projected on, so their neighbours' counts and shares take in part of that weight.", "These states are calculated without spin–orbit coupling, which would split W 5d."], "structure": {"cell": {"a": 4.523, "c": 6.416}, "sites": [["Zr", "1a", 0, 0, 0], ["W", "1b", 0, 0, 0.5], ["W", "1c", 0.5, 0.5, 0], ["W", "4i", 0, 0.5, 0.2566], ["Mo", "1d", 0.5, 0.5, 0.5]], "relaxed_in": "r²SCAN", "starting_structure": "a calculated one from the Open Quantum Materials Database"}, "values": {"filled_shells": {"Zr 4d": {"electrons_per_atom": 3.3, "centre_eV": -2.38, "lower_mark_eV": -4.9, "upper_mark_eV": -0.6}, "W 5d": {"electrons_per_atom": 4.9, "centre_eV": -2.6, "lower_mark_eV": -4.7, "upper_mark_eV": -0.9}, "Mo 4d": {"electrons_per_atom": 5.2, "centre_eV": -2.81, "lower_mark_eV": -5.0, "upper_mark_eV": -1.0}}, "states_at_the_fermi_level_per_eV_per_atom": 0.41, "mean_states_per_eV_per_atom_in_ranges_from_the_fermi_level": {"−1.5 to 0 eV": 0.91, "−0.3 to 0 eV": 0.44, "0 to 0.3 eV": 0.36, "0 to 1.5 eV": 0.52}, "shares_at_the_fermi_level_percent": {"W 5d": 64, "Zr 4d": 8, "Mo 4d": 7, "the rest": 21}, "states_at_the_fermi_level_per_eV_per_atom_of_its_element": {"Zr 4d": 0.28, "W 5d": 0.35, "Mo 4d": 0.22}}, "ground_state": {"method": "r²SCAN", "program": "our DFT code", "energy_above_hull_meV_per_atom": 85, "magnetic_order": "none"}, "notes_on_the_results": {"notes": ["Within 1.5 eV of the Fermi level the density of states, per eV and atom and averaged over about 0.1 eV, is highest (1.44) at the lower end of that range. Within 1.5 eV of the Fermi level it is lowest (0.31) at +0.40 eV."]}, "run_times": {"this_property": ["Our DFT code, r²SCAN single point with density of states (8 atoms, 384 k-points, 2,250-point k-mesh for the density of states): 15 s on 16 vCPUs (AMD EPYC)."]}}